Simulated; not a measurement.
{"series": "Selective deposition: a molecule's loss from a layer of SiMe₂Cl₂ [dichlorodimethylsilane] on amorphous SiO₂ with 4.1 OH per nm², by each co-reactant", "what_changes": "the co-reactant", "about": "These values are gathered from the members' own records, and the series may have further members that aren't given here. A pair of members is compared in the methods that have both. The methods disagree on it if two put it in opposite orders, each by more than any stated margin, and it's otherwise too close to tell if one is within that margin. Signs are counted likewise. A percentage is null where the mean size is within the margin. Agreement between methods doesn't show that they're right.", "quantities": [{"quantity": "the energy of the fastest reaction's top, from the reactants, in eV", "methods_and_checks": ["Each member is the first loss from one small, full layer, of a molecule from its better-held half (or of the nearest pairs, for a disulfide). A molecule's going back as it came is left out of the losses by heat. Which sorts were searched depends on what lies near those molecules, such as a proton of the face's, so a difference between members may be their packings' doing. A lower path, or another reaction altogether, may exist. Plane-wave PAW DFT on slabs in the DFT code. Learned potentials proposed the structures, r²SCAN+rVV10 converged them, and any other method is a single point on those. Energies have no zero-point terms. The fastest of the searched reactions is taken for each member, by transition-state theory at 250 °C and 10 Pa, so its sort can change along the series. No rate can exceed the gas's collisions with a site. A star marks what is bound to the surface, and an amorphous face is one small patch, whose sites may not be typical. A product can fall back until its by-product leaves, or until a further step uses it up, which is assumed to take a second. An H atom that splits off an arriving molecule on a metal is assumed not to return. This method's transition states missed our check against measurements: r²SCAN+rVV10 put 18 of 19, mostly of small molecules on silicon and metals, lower against the gas than experiments do, and was off by 0.38 eV on average (76% of their mean size, or 3.7 decades in a rate at 250 °C), and rev-vdW-DF2 by 0.30 eV (59%). A second check judged r²SCAN+rVV10's mean errors by pass marks that we fixed beforehand. Its measurements are mostly of small molecules, and its desorptions mostly of weakly bound ones, near 200 K. The 55 free-energy barriers to desorption from metals were 22% off, mostly too high, which passes, but is no better than guessing one value for all (rev-vdW-DF2 was 30% off, mostly too low, and misses). Without Au and Ag r²SCAN+rVV10's error is 32%, which would miss. The 31 on bare oxides and graphite were 18% off, which passes (rev-vdW-DF2 was 29% off, and misses). The 20 prefactors of desorption were 1.5 decades off, mostly too high, which only just passes, but is no better than guessing one value for all. The 16 free-energy barriers to a first reaction on metals were 26% off, mostly too low, which misses (rev-vdW-DF2 was 26% off, mostly too low, and misses). The 14 free-energy barriers to a layer's decomposition on metals were 51% off, mostly too high, which misses, and is no better than guessing one value for all (rev-vdW-DF2 was 50% off, and misses). The worst was four times too high, in a perfect layer that left its fragments no free site, and 3 more layers gave no value. The 10 chances that a precursor reacts at a collision were 4.2 decades off, too high in 8, which misses, and is no better than guessing one value for all (rev-vdW-DF2 was 4.0 decades off, too high in 8, and misses). About half of those references are our estimates from the dose that saturates a face, whereas the calculation is for its best site. The 12 chances that H₂ or CH₄ reacts at a collision with a metal were 1.6 decades off, too high in 12, which passes (rev-vdW-DF2 was 1.0 decades off, too high in 10, and passes). The 43 full layers' densities were 27% off, which misses. On metals the outcome was right for 42 of 43 molecules that react on heating, and 18 of 27 that leave whole, which misses. Another 5 of its slowest cases hadn't ended. No rate was checked for a precursor of Mo, Ru or Hf, on a native oxide, or for any precursor on a layer. These are calculated steps on ideal slabs, and no forecast of whether or where a film grows, even where the methods agree. A rule that we built on such steps called 22 of 50 published cases of selective deposition rightly (44%), where always saying “no selectivity” gets 25."], "members": [{"member": "H₂ [hydrogen]", "note": "C₂H₆ClSi* + H₂ → C₂H₇ClSi + H*. The layer is crowded, in that its weakest molecule gains 0.3 eV less than a lone one in r²SCAN+rVV10. Any one molecule's loss can relieve that, so a fast loss may only thin the layer.", "r²SCAN+rVV10": 2.45, "rev-vdW-DF2": 2.42, "optB88-vdW": 2.49, "HSE06-D3(BJ)": 2.46, "ωB97M-V": 2.6}, {"member": "H₂O [water]", "note": "C₂H₆ClSi* + H₂O → C₂H₇ClOSi + H*. A stretch of its way has no located saddle, and a higher one may lie there. The layer is crowded, in that its weakest molecule gains 0.3 eV less than a lone one in r²SCAN+rVV10. Any one molecule's loss can relieve that, so a fast loss may only thin the layer.", "r²SCAN+rVV10": 0.8, "rev-vdW-DF2": 0.77, "optB88-vdW": 0.8, "HSE06-D3(BJ)": 0.91, "ωB97M-V": 0.92}], "agreement": {"margin": 0.03, "all methods": {"on_each_member's_sign": {"agree": 2, "disagree": 0}, "on_each_pair's_order": {"agree": 1, "disagree": 0}}, "rev-vdW-DF2 against r²SCAN+rVV10": {"on_each_member's_sign": {"agree": 2, "disagree": 0}, "on_each_pair's_order": {"agree": 1, "disagree": 0}, "mean_difference": -0.03, "mean_absolute_difference_as_percent_of_the_mean_size": 1.8, "mean_absolute_difference_in_changes_between_members_as_percent_of_their_mean_size": 0.0}, "optB88-vdW against r²SCAN+rVV10": {"on_each_member's_sign": {"agree": 2, "disagree": 0}, "on_each_pair's_order": {"agree": 1, "disagree": 0}, "mean_difference": 0.02, "mean_absolute_difference_as_percent_of_the_mean_size": 1.2, "mean_absolute_difference_in_changes_between_members_as_percent_of_their_mean_size": 2.4}, "HSE06-D3(BJ) against r²SCAN+rVV10": {"on_each_member's_sign": {"agree": 2, "disagree": 0}, "on_each_pair's_order": {"agree": 1, "disagree": 0}, "mean_difference": 0.06, "mean_absolute_difference_as_percent_of_the_mean_size": 3.7, "mean_absolute_difference_in_changes_between_members_as_percent_of_their_mean_size": 6.1}, "ωB97M-V against r²SCAN+rVV10": {"on_each_member's_sign": {"agree": 2, "disagree": 0}, "on_each_pair's_order": {"agree": 1, "disagree": 0}, "mean_difference": 0.135, "mean_absolute_difference_as_percent_of_the_mean_size": 8.3, "mean_absolute_difference_in_changes_between_members_as_percent_of_their_mean_size": 1.8}}}, {"quantity": "the fastest reaction's barrier from the bound molecule, in eV", "methods_and_checks": ["Each member is the first loss from one small, full layer, of a molecule from its better-held half (or of the nearest pairs, for a disulfide). A molecule's going back as it came is left out of the losses by heat. Which sorts were searched depends on what lies near those molecules, such as a proton of the face's, so a difference between members may be their packings' doing. A lower path, or another reaction altogether, may exist. Plane-wave PAW DFT on slabs in the DFT code. Learned potentials proposed the structures, r²SCAN+rVV10 converged them, and any other method is a single point on those. Energies have no zero-point terms. The fastest of the searched reactions is taken for each member, by transition-state theory at 250 °C and 10 Pa, so its sort can change along the series. No rate can exceed the gas's collisions with a site. A star marks what is bound to the surface, and an amorphous face is one small patch, whose sites may not be typical. A product can fall back until its by-product leaves, or until a further step uses it up, which is assumed to take a second. An H atom that splits off an arriving molecule on a metal is assumed not to return. This method's transition states missed our check against measurements: r²SCAN+rVV10 put 18 of 19, mostly of small molecules on silicon and metals, lower against the gas than experiments do, and was off by 0.38 eV on average (76% of their mean size, or 3.7 decades in a rate at 250 °C), and rev-vdW-DF2 by 0.30 eV (59%). A second check judged r²SCAN+rVV10's mean errors by pass marks that we fixed beforehand. Its measurements are mostly of small molecules, and its desorptions mostly of weakly bound ones, near 200 K. The 55 free-energy barriers to desorption from metals were 22% off, mostly too high, which passes, but is no better than guessing one value for all (rev-vdW-DF2 was 30% off, mostly too low, and misses). Without Au and Ag r²SCAN+rVV10's error is 32%, which would miss. The 31 on bare oxides and graphite were 18% off, which passes (rev-vdW-DF2 was 29% off, and misses). The 20 prefactors of desorption were 1.5 decades off, mostly too high, which only just passes, but is no better than guessing one value for all. The 16 free-energy barriers to a first reaction on metals were 26% off, mostly too low, which misses (rev-vdW-DF2 was 26% off, mostly too low, and misses). The 14 free-energy barriers to a layer's decomposition on metals were 51% off, mostly too high, which misses, and is no better than guessing one value for all (rev-vdW-DF2 was 50% off, and misses). The worst was four times too high, in a perfect layer that left its fragments no free site, and 3 more layers gave no value. The 10 chances that a precursor reacts at a collision were 4.2 decades off, too high in 8, which misses, and is no better than guessing one value for all (rev-vdW-DF2 was 4.0 decades off, too high in 8, and misses). About half of those references are our estimates from the dose that saturates a face, whereas the calculation is for its best site. The 12 chances that H₂ or CH₄ reacts at a collision with a metal were 1.6 decades off, too high in 12, which passes (rev-vdW-DF2 was 1.0 decades off, too high in 10, and passes). The 43 full layers' densities were 27% off, which misses. On metals the outcome was right for 42 of 43 molecules that react on heating, and 18 of 27 that leave whole, which misses. Another 5 of its slowest cases hadn't ended. No rate was checked for a precursor of Mo, Ru or Hf, on a native oxide, or for any precursor on a layer. These are calculated steps on ideal slabs, and no forecast of whether or where a film grows, even where the methods agree. A rule that we built on such steps called 22 of 50 published cases of selective deposition rightly (44%), where always saying “no selectivity” gets 25."], "members": [{"member": "H₂ [hydrogen]", "note": "C₂H₆ClSi* + H₂ → C₂H₇ClSi + H*. The layer is crowded, in that its weakest molecule gains 0.3 eV less than a lone one in r²SCAN+rVV10. Any one molecule's loss can relieve that, so a fast loss may only thin the layer.", "r²SCAN+rVV10": 2.52, "rev-vdW-DF2": 2.49, "optB88-vdW": 2.59, "HSE06-D3(BJ)": 2.55, "ωB97M-V": 2.69}, {"member": "H₂O [water]", "note": "C₂H₆ClSi* + H₂O → C₂H₇ClOSi + H*. A stretch of its way has no located saddle, and a higher one may lie there. The layer is crowded, in that its weakest molecule gains 0.3 eV less than a lone one in r²SCAN+rVV10. Any one molecule's loss can relieve that, so a fast loss may only thin the layer.", "r²SCAN+rVV10": 1.47, "rev-vdW-DF2": 1.36, "optB88-vdW": 1.45, "HSE06-D3(BJ)": 1.5, "ωB97M-V": 1.54}], "agreement": {"margin": 0.03, "all methods": {"on_each_member's_sign": {"agree": 2, "disagree": 0}, "on_each_pair's_order": {"agree": 1, "disagree": 0}}, "rev-vdW-DF2 against r²SCAN+rVV10": {"on_each_member's_sign": {"agree": 2, "disagree": 0}, "on_each_pair's_order": {"agree": 1, "disagree": 0}, "mean_difference": -0.07, "mean_absolute_difference_as_percent_of_the_mean_size": 3.5, "mean_absolute_difference_in_changes_between_members_as_percent_of_their_mean_size": 7.6}, "optB88-vdW against r²SCAN+rVV10": {"on_each_member's_sign": {"agree": 2, "disagree": 0}, "on_each_pair's_order": {"agree": 1, "disagree": 0}, "mean_difference": 0.025, "mean_absolute_difference_as_percent_of_the_mean_size": 2.3, "mean_absolute_difference_in_changes_between_members_as_percent_of_their_mean_size": 8.6}, "HSE06-D3(BJ) against r²SCAN+rVV10": {"on_each_member's_sign": {"agree": 2, "disagree": 0}, "on_each_pair's_order": {"agree": 1, "disagree": 0}, "mean_difference": 0.03, "mean_absolute_difference_as_percent_of_the_mean_size": 1.5, "mean_absolute_difference_in_changes_between_members_as_percent_of_their_mean_size": 0.0}, "ωB97M-V against r²SCAN+rVV10": {"on_each_member's_sign": {"agree": 2, "disagree": 0}, "on_each_pair's_order": {"agree": 1, "disagree": 0}, "mean_difference": 0.12, "mean_absolute_difference_as_percent_of_the_mean_size": 6.0, "mean_absolute_difference_in_changes_between_members_as_percent_of_their_mean_size": 9.5}}}, {"quantity": "the fastest reaction's effective free-energy barrier G at 250 °C and 10 Pa, in eV, such that its rate for a site is (kT/h) exp(−G/kT)", "methods_and_checks": ["Each member is the first loss from one small, full layer, of a molecule from its better-held half (or of the nearest pairs, for a disulfide). A molecule's going back as it came is left out of the losses by heat. Which sorts were searched depends on what lies near those molecules, such as a proton of the face's, so a difference between members may be their packings' doing. A lower path, or another reaction altogether, may exist. Plane-wave PAW DFT on slabs in the DFT code. Learned potentials proposed the structures, r²SCAN+rVV10 converged them, and any other method is a single point on those. Energies have no zero-point terms. The fastest of the searched reactions is taken for each member, by transition-state theory at 250 °C and 10 Pa, so its sort can change along the series. No rate can exceed the gas's collisions with a site. A star marks what is bound to the surface, and an amorphous face is one small patch, whose sites may not be typical. A product can fall back until its by-product leaves, or until a further step uses it up, which is assumed to take a second. An H atom that splits off an arriving molecule on a metal is assumed not to return. This method's transition states missed our check against measurements: r²SCAN+rVV10 put 18 of 19, mostly of small molecules on silicon and metals, lower against the gas than experiments do, and was off by 0.38 eV on average (76% of their mean size, or 3.7 decades in a rate at 250 °C), and rev-vdW-DF2 by 0.30 eV (59%). A second check judged r²SCAN+rVV10's mean errors by pass marks that we fixed beforehand. Its measurements are mostly of small molecules, and its desorptions mostly of weakly bound ones, near 200 K. The 55 free-energy barriers to desorption from metals were 22% off, mostly too high, which passes, but is no better than guessing one value for all (rev-vdW-DF2 was 30% off, mostly too low, and misses). Without Au and Ag r²SCAN+rVV10's error is 32%, which would miss. The 31 on bare oxides and graphite were 18% off, which passes (rev-vdW-DF2 was 29% off, and misses). The 20 prefactors of desorption were 1.5 decades off, mostly too high, which only just passes, but is no better than guessing one value for all. The 16 free-energy barriers to a first reaction on metals were 26% off, mostly too low, which misses (rev-vdW-DF2 was 26% off, mostly too low, and misses). The 14 free-energy barriers to a layer's decomposition on metals were 51% off, mostly too high, which misses, and is no better than guessing one value for all (rev-vdW-DF2 was 50% off, and misses). The worst was four times too high, in a perfect layer that left its fragments no free site, and 3 more layers gave no value. The 10 chances that a precursor reacts at a collision were 4.2 decades off, too high in 8, which misses, and is no better than guessing one value for all (rev-vdW-DF2 was 4.0 decades off, too high in 8, and misses). About half of those references are our estimates from the dose that saturates a face, whereas the calculation is for its best site. The 12 chances that H₂ or CH₄ reacts at a collision with a metal were 1.6 decades off, too high in 12, which passes (rev-vdW-DF2 was 1.0 decades off, too high in 10, and passes). The 43 full layers' densities were 27% off, which misses. On metals the outcome was right for 42 of 43 molecules that react on heating, and 18 of 27 that leave whole, which misses. Another 5 of its slowest cases hadn't ended. No rate was checked for a precursor of Mo, Ru or Hf, on a native oxide, or for any precursor on a layer. These are calculated steps on ideal slabs, and no forecast of whether or where a film grows, even where the methods agree. A rule that we built on such steps called 22 of 50 published cases of selective deposition rightly (44%), where always saying “no selectivity” gets 25."], "members": [{"member": "H₂ [hydrogen]", "note": "C₂H₆ClSi* + H₂ → C₂H₇ClSi + H*. In r²SCAN+rVV10 that rate is 10^-22.0 s⁻¹. The layer is crowded, in that its weakest molecule gains 0.3 eV less than a lone one in r²SCAN+rVV10. Any one molecule's loss can relieve that, so a fast loss may only thin the layer.", "r²SCAN+rVV10": 3.63, "rev-vdW-DF2": 3.6, "optB88-vdW": 3.67, "HSE06-D3(BJ)": 3.64, "ωB97M-V": 3.78}, {"member": "H₂O [water]", "note": "C₂H₆ClSi* + H₂O → C₂H₇ClOSi + H*. A stretch of its way has no located saddle, and a higher one may lie there. In r²SCAN+rVV10 that rate is 10^-6.9 s⁻¹. The layer is crowded, in that its weakest molecule gains 0.3 eV less than a lone one in r²SCAN+rVV10. Any one molecule's loss can relieve that, so a fast loss may only thin the layer.", "r²SCAN+rVV10": 2.07, "rev-vdW-DF2": 2.04, "optB88-vdW": 2.08, "HSE06-D3(BJ)": 2.18, "ωB97M-V": 2.19}], "agreement": {"margin": 0.05, "all methods": {"on_each_member's_sign": {"agree": 2, "disagree": 0}, "on_each_pair's_order": {"agree": 1, "disagree": 0}}, "rev-vdW-DF2 against r²SCAN+rVV10": {"on_each_member's_sign": {"agree": 2, "disagree": 0}, "on_each_pair's_order": {"agree": 1, "disagree": 0}, "mean_difference": -0.03, "mean_absolute_difference_as_percent_of_the_mean_size": 1.1, "mean_absolute_difference_in_changes_between_members_as_percent_of_their_mean_size": 0.0}, "optB88-vdW against r²SCAN+rVV10": {"on_each_member's_sign": {"agree": 2, "disagree": 0}, "on_each_pair's_order": {"agree": 1, "disagree": 0}, "mean_difference": 0.025, "mean_absolute_difference_as_percent_of_the_mean_size": 0.9, "mean_absolute_difference_in_changes_between_members_as_percent_of_their_mean_size": 1.9}, "HSE06-D3(BJ) against r²SCAN+rVV10": {"on_each_member's_sign": {"agree": 2, "disagree": 0}, "on_each_pair's_order": {"agree": 1, "disagree": 0}, "mean_difference": 0.06, "mean_absolute_difference_as_percent_of_the_mean_size": 2.1, "mean_absolute_difference_in_changes_between_members_as_percent_of_their_mean_size": 6.4}, "ωB97M-V against r²SCAN+rVV10": {"on_each_member's_sign": {"agree": 2, "disagree": 0}, "on_each_pair's_order": {"agree": 1, "disagree": 0}, "mean_difference": 0.135, "mean_absolute_difference_as_percent_of_the_mean_size": 4.7, "mean_absolute_difference_in_changes_between_members_as_percent_of_their_mean_size": 1.9}}}]}